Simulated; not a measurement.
{"formula": "Cs2NaCo(CN)6", "space_group": "P2_1/c", "property": "Bader charges", "method": {"name": "r²SCAN, with Bader's analysis of the density", "program": "our DFT code", "known_error": "In our tests on over 100 crystals, our DFT code's and VASP's mean charges of an element differed by 0.01 e in the median, and by about 0.3 e at most, in perchlorates, where our DFT code's match a calculation with all the electrons."}, "notes": ["A Bader charge is not an oxidation state: in a salt it's usually smaller, and in an alloy it also counts how the atoms share the space.", "Our own script averages the atoms' charges, and gives any maximum of the density on a bond between two like atoms of a non-metal or metalloid to those atoms.", "The remaining notes are on the crystal's structure and ground state.", "The gap in r²SCAN is typically 20 to 30% too narrow, by our tests.", "r²SCAN puts the magnetic metals Cr, Fe and Co too low in energy beside many of their compounds, so this crystal's energy above the hull may be too high."], "structure": {"cell": {"a": 7.474, "b": 7.702, "c": 13.078, "beta": 124.71}, "sites": [["Cs", "4e", 0.2366, 0.0492, 0.75], ["Na", "2a", 0, 0, 0], ["Co", "2d", 0.5, 0, 0.5], ["C", "4e", 0.2778, 0.1418, 0.479], ["C", "4e", 0.3338, 0.6976, 0.9757], ["C", "4e", 0.3737, 0.0084, 0.3288], ["N", "4e", 0.1388, 0.2295, 0.465], ["N", "4e", 0.2299, 0.6796, 0.4593], ["N", "4e", 0.2956, 0.0158, 0.2225]], "relaxed_in": "r²SCAN", "starting_structure": "a calculated one from the Materials Project"}, "values": {"mean_charges_e": {"Cs": 0.91, "Na": 0.9, "Co": 1.01, "C": 0.85, "N": -1.47}, "mean_basin_volumes_Å3": {"Cs": 40.2, "Na": 8.6, "Co": 7.7, "C": 10.5, "N": 23.9}}, "ground_state": {"method": "r²SCAN", "program": "our DFT code", "energy_above_hull_meV_per_atom": 27, "magnetic_order": "none"}, "notes_on_the_results": {"notes": ["The basins leave out 2% of the cell, where the density is under 0.001 electrons per bohr³."]}, "run_times": {"this_property": ["Our DFT code, r²SCAN single point with Bader charges (32 atoms, 72 k-points): 28 s on 16 vCPUs (AMD EPYC)."]}}